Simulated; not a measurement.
{"material": "GaN with Sc on 41.7% of the cation sites, as a (0001) film at +3% biaxial strain", "series": ["GaN with n Sc on cation sites, in a cell of 48 formula units, as a film at +3% strain: the number n changes", "GaN with 20 Sc on cation sites, in a cell of 48 formula units, as a film: the strain changes"], "method": "Plane-wave PAW DFT in our DFT code, with static nuclei, in a neutral periodic cell of 48 formula units, Ga28Sc20N48. Structures were searched with the learned potential PET-MAD, which also proposed the steps, and relaxed on r²SCAN+rVV10's forces at the k-point (¼, ¼, ¼). Values in r²SCAN, PBEsol and LDA are each relaxed again in that functional, on its own lattice, and HSE06's are single points on the r²SCAN+rVV10 structures. Energies, gaps and charges are taken on four k-points that include Γ, after a search for lower electronic states, which also tries spin in the main method, and in the others if the gap is narrow. A gap is between the last filled and the first empty level there, a defect's included. The smooth cutoff is centred at 570 eV, or 510 eV in HSE06. The film is a bulk cell with no surfaces, whose plane is held at this strain from the same composition's stress-free wurtzite phase (positive is tensile). Its height is free. The cations are in one fixed quasi-random arrangement. Coordinations are Hoppe's effective ones, with their weighted bond lengths. The layered structure is the wurtzite's own cell, relaxed with each column's mean buckling held at zero, so it needn't be a minimum. Two cells' levels are lined up by the mean electrostatic potential at their N atoms. There is no vibrational, surface or interface energy.", "known_errors": ["The checks against measurements give mean differences, for r²SCAN+rVV10 unless another method is named. Our marks were set beforehand. A value's is in brackets, and changes between compositions or stresses have to be within 50% of their size, with 80% going the right way.", "The lattice constant a, against AlScN and GaScN films: 0.8% off on 13 values (mark 1%); the changes are 31% off; 9 of 9 go the right way. This met our marks.", "The ratio c/a, against AlScN, AlBN, GaScN and ZnMgO films: 0.9% off on 20 values (mark 1.5%); the changes are 33% off; 12 of 12 go the right way. This met our marks.", "The HSE06 gap, against AlScN, AlBN, AlYN and ZnMgO films: 12% off on 13 values (mark 10%); the changes are 39% off; 7 of 8 go the right way. This missed our marks.", "The dopant's share past which rock salt is lower than wurtzite, against where it first appears in films: 33% off on 4 values (mark 25%). This missed our marks. It's 49% against 35 to 40% in AlScN, 37% against 58% in ZnMgO, and 19% against 30% in AlCrN.", "Other dopants weren't checked, nor the effects of vacancies or strain.", "VASP's r²SCAN+rVV10 differs by 1% on 7 energies (of 339 meV per formula unit on average).", "In undoped crystals, on 33 energies (of 350 meV per formula unit on average), the differences from the RPA are 3% for r²SCAN+rVV10, 5% for r²SCAN, 9% for PBEsol, 6% for LDA and 4% for HSE06.", "A doped cell's stress-free phases are searched twice, the second time harder. So a lower form may remain.", "Another quasi-random arrangement of the dopants changed 36 energies between phases by 5% on average, and 27 meV per formula unit at most."], "energy_over_the_wurtzite_phase_meV_per_formula_unit": {"layered hexagonal (held flat)": {"r²SCAN+rVV10": 117.2, "r²SCAN": 127.9, "PBEsol": 103.3, "LDA": 100.3, "HSE06": 127.6, "methods_agree_on_the_sign": "yes"}}, "lowest_of_these": {"r²SCAN+rVV10": "wurtzite", "r²SCAN": "wurtzite", "PBEsol": "wurtzite", "LDA": "wurtzite", "HSE06": "wurtzite"}, "changes": {"from": "GaN with Sc on 41.7% of the cation sites, as a (0001) film at 0% biaxial strain", "the layered hexagonal (held flat) phase's energy over the wurtzite phase's, in meV per formula unit": {"r²SCAN+rVV10": -140.5, "r²SCAN": -138.4, "PBEsol": -136.9, "LDA": -141.8, "HSE06": -140.8, "methods_agree_on_the_sign": "yes"}, "the wurtzite phase's gap, in eV": {"r²SCAN+rVV10": -0.52, "r²SCAN": -0.51, "PBEsol": -0.51, "LDA": -0.54, "HSE06": -0.55, "methods_agree_on_the_sign": "yes"}, "the wurtzite phase's last filled and first empty levels, in eV": {"HSE06": [0.4, -0.15]}}, "phases": {"wurtzite": {"search": "PET-MAD relaxed 17 starts, of which 17 kept this phase, and r²SCAN+rVV10 refined 1.", "r²SCAN+rVV10": {"a_A": 3.433, "c_A": 4.954, "c_over_a": 1.443, "mean_u": 0.4107, "least_and_most_buckling_of_a_column_A": [0.29, 0.54], "volume_per_cation_site_A3": 25.28, "by_element": {"Ga": {"coordination": 4.0, "bond_A": 1.983, "bader_charge_e": 1.63}, "Sc": {"coordination": 4.0, "bond_A": 2.107, "bader_charge_e": 1.9}, "N": {"coordination": 3.9, "bond_A": 2.026, "bader_charge_e": -1.74}}, "mean_stress_in_the_plane_GPa": 6.4}, "r²SCAN": {"a_A": 3.437, "c_A": 4.986}, "PBEsol": {"a_A": 3.431, "c_A": 4.947}, "LDA": {"a_A": 3.402, "c_A": 4.88}, "gap_eV": {"r²SCAN+rVV10": 2.5, "r²SCAN": 2.53, "PBEsol": 2.07, "LDA": 2.22, "HSE06": 3.27}}, "layered hexagonal (held flat)": {"r²SCAN+rVV10": {"a_A": 3.433, "c_A": 4.597, "c_over_a": 1.339, "mean_u": 0.5, "least_and_most_buckling_of_a_column_A": [0.0, 0.0], "volume_per_cation_site_A3": 23.46, "by_element": {"Ga": {"coordination": 3.8, "bond_A": 1.97, "bader_charge_e": 1.67}, "Sc": {"coordination": 4.6, "bond_A": 2.107, "bader_charge_e": 1.89}, "N": {"coordination": 4.0, "bond_A": 2.023, "bader_charge_e": -1.76}}, "mean_stress_in_the_plane_GPa": -6.0}, "r²SCAN": {"a_A": 3.437, "c_A": 4.62}, "PBEsol": {"a_A": 3.431, "c_A": 4.588}, "LDA": {"a_A": 3.402, "c_A": 4.538}, "gap_eV": {"r²SCAN+rVV10": 2.08, "r²SCAN": 2.1, "PBEsol": 1.68, "LDA": 1.64, "HSE06": 2.89}, "last_filled_and_first_empty_levels'_shifts_from_the_wurtzite_phase_eV": {"HSE06": [0.57, 0.19]}}}, "r²SCAN+rVV10_structure_of_the_wurtzite_phase": {"cell_A": [[10.299, 0.0, 0.0], [0.0, 11.892, 0.0], [0.0, 0.0, 9.908]], "fractional_positions": {"Ga": "0.9986 0.0034 0.0033; 0.1684 0.2421 0.0029; 0.9938 0.0047 0.5053; 0.1521 0.2546 0.5059; 0.9951 0.1693 0.7583; 0.1608 0.4122 0.7586; 0.9941 0.6683 0.2564; 0.1575 0.9189 0.2567; 0.9923 0.4956 0.5100; 0.9981 0.6690 0.7496; 0.1616 0.9216 0.7517; 0.3353 0.1722 0.2633; 0.5009 0.4096 0.2640; 0.5122 0.2468 0.5110; 0.5003 0.7506 0.0077; 0.5103 0.9216 0.2562; 0.5017 0.9116 0.7515; 0.8341 0.2505 0.0046; 0.6744 0.0020 0.5103; 0.8335 0.2497 0.5075; 0.6757 0.1655 0.7591; 0.8315 0.4157 0.7574; 0.6603 0.4949 0.0038; 0.8357 0.9115 0.2566; 0.6806 0.5013 0.5050; 0.8315 0.7470 0.5078; 0.6710 0.6678 0.7604; 0.8408 0.9199 0.7508", "Sc": "0.0015 0.1608 0.2450; 0.1611 0.4131 0.2382; 0.9963 0.4992 0.9848; 0.1615 0.7579 0.9983; 0.1544 0.7539 0.4928; 0.3318 0.0009 0.0024; 0.4980 0.2524 0.9881; 0.3342 0.0012 0.4828; 0.3283 0.1648 0.7315; 0.5088 0.4187 0.7306; 0.3389 0.4974 0.9950; 0.3329 0.6698 0.2463; 0.3262 0.4940 0.4910; 0.5127 0.7521 0.4914; 0.3336 0.6711 0.7427; 0.6721 0.9955 0.9876; 0.6664 0.1634 0.2447; 0.8310 0.4178 0.2458; 0.8372 0.7535 0.9894; 0.6712 0.6644 0.2361", "N": "0.9962 0.9898 0.1992; 0.1763 0.2395 0.2005; 0.9940 0.1669 0.4551; 0.1479 0.4128 0.4501; 0.9992 0.0064 0.7010; 0.1490 0.2548 0.7020; 0.9984 0.1683 0.9578; 0.1670 0.4039 0.9616; 0.9965 0.5125 0.1936; 0.1573 0.7557 0.2167; 0.9860 0.6575 0.4568; 0.1511 0.9267 0.4517; 0.9979 0.4996 0.7134; 0.1564 0.7573 0.7082; 0.0021 0.6676 0.9441; 0.1572 0.9285 0.9493; 0.3356 0.0027 0.2230; 0.4914 0.2515 0.2044; 0.3326 0.1815 0.4689; 0.5146 0.4119 0.4700; 0.3341 0.9878 0.7002; 0.5140 0.2417 0.7116; 0.3254 0.1673 0.9414; 0.5075 0.4206 0.9392; 0.3410 0.4939 0.2187; 0.5019 0.7615 0.2119; 0.3324 0.6693 0.4633; 0.5172 0.9259 0.4531; 0.3207 0.4954 0.7084; 0.5152 0.7502 0.7020; 0.3379 0.6720 0.9642; 0.4989 0.9063 0.9489; 0.6740 0.9904 0.1984; 0.8352 0.2496 0.1998; 0.6722 0.1648 0.4578; 0.8346 0.4118 0.4578; 0.6713 0.0000 0.7114; 0.8331 0.2510 0.7063; 0.6759 0.1691 0.9594; 0.8209 0.4114 0.9559; 0.6522 0.4906 0.2005; 0.8429 0.7544 0.1989; 0.6805 0.6596 0.4467; 0.8341 0.9149 0.4564; 0.6841 0.5098 0.7018; 0.8336 0.7529 0.7090; 0.6598 0.6609 0.9635; 0.8478 0.9228 0.9443"}}, "run_times": ["one phase's search with PET-MAD, and its r²SCAN+rVV10 relaxations in our DFT code, 2 runs (96 atoms): 163 to 249 s each on 4 vCPUs (AMD EPYC).", "one phase's r²SCAN+rVV10 relaxations in our DFT code as a clamped film, with starts and steps from PET-MAD (96 atoms): 177 s on 8 vCPUs (AMD EPYC).", "one route's r²SCAN+rVV10 relaxations and elastic bands in our DFT code, with starts and steps from PET-MAD (96 atoms): 3,165 s on 8 vCPUs (Intel Xeon).", "r²SCAN+rVV10 single points in our DFT code, with a search for lower electronic states and Bader charges (96 atoms): 750 s on 8 vCPUs (Intel Xeon).", "the phases, bands and saddle relaxed again in r²SCAN, in our DFT code, with steps from PET-MAD (96 atoms): 3,233 s on 8 vCPUs (Intel Xeon).", "r²SCAN single points in our DFT code, with a search for lower electronic states (96 atoms): 273 s on 8 vCPUs (AMD EPYC).", "the phases, bands and saddle relaxed again in PBEsol, in our DFT code, with steps from PET-MAD (96 atoms): 473 s on 8 vCPUs (Intel Xeon).", "PBEsol single points in our DFT code, with a search for lower electronic states (96 atoms): 105 s on 8 vCPUs (Intel Xeon).", "the phases, bands and saddle relaxed again in LDA, in our DFT code, with steps from PET-MAD (96 atoms): 730 s on 8 vCPUs (Intel Xeon).", "LDA single points in our DFT code, with a search for lower electronic states (96 atoms): 59 s on 8 vCPUs (AMD EPYC).", "HSE06 single points in our DFT code, with a search for lower electronic states (96 atoms): 1,960 s on 16 vCPUs (Intel Xeon)."]}